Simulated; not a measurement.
{"material": "amorphous Fe₇₂B₁₆Cr₆Si₆", "nominal_atomic_percent": {"B": 16.0, "Cr": 6.0, "Fe": 72.0, "Si": 6.0}, "how_its_cells_were_made": "The learned potential PET-OMat-S 1.0 cooled 4 melts of about 100 atoms (starting temperature 2300 to 2500 K) at 63 to 69 K/ps, with its pressure corrected to DFT's, to 45% of their starting temperature, and then to 300 K in a few ps. VASP, in r²SCAN at one k-point, with collinear spin from a ferromagnetic start, then relaxed each glass's atoms and volume at 0 K. So fast a quench leaves more disorder than a real glass has, and the composition may really crystallise or unmix.", "cell": "Number 3 of 4. One cell's values scatter about the glass's.", "atoms_in_the_cell": {"B": 16, "Cr": 6, "Fe": 72, "Si": 6}, "structure": {"method": "A learned potential's quench, relaxed in r²SCAN by VASP.", "cubic_cell_side_angstrom": 10.314, "positions_angstrom": {"B": [[1.72, 7.95, 6.68], [0.2, 1.35, 6.7], [3.41, 9.72, 8.53], [7.37, 10.15, 7.03], [0.86, 1.87, 1.23], [8.89, 1.3, 9.24], [4.67, 0.49, 2.27], [6.75, 9.57, 0.02], [6.57, 8.47, 4.55], [8.23, 4.06, 0.51], [10.04, 6.93, 3.29], [0.55, 5.13, 5.58], [2.09, 4.56, 9.8], [9.48, 4.14, 1.75], [8.16, 6.62, 7.74], [9.88, 8.91, 9.11]], "Cr": [[1.81, 4.03, 7.59], [0.9, 8.42, 0.45], [7.7, 10.2, 4.9], [7.17, 9.26, 2.55], [8.23, 1.92, 6.84], [3.68, 7.2, 2.44]], "Fe": [[0.75, 9.64, 5.97], [7.95, 5.72, 1.8], [1.29, 6.53, 8.95], [9.72, 9.08, 3.89], [8.14, 7.25, 3.97], [9.28, 7.05, 9.79], [6.02, 6.84, 8.01], [6.96, 5.09, 4.26], [8.01, 8.19, 6.2], [7.15, 4.75, 6.9], [4.28, 0.92, 0.05], [2.14, 1.11, 7.88], [5.0, 2.55, 2.09], [8.06, 3.25, 8.89], [5.08, 8.98, 1.25], [3.85, 3.03, 8.69], [7.09, 7.64, 0.45], [5.3, 8.89, 9.08], [4.8, 9.42, 3.96], [1.53, 9.1, 8.34], [5.11, 6.33, 0.39], [5.99, 7.12, 2.9], [1.86, 2.51, 9.91], [3.21, 8.21, 10.03], [8.81, 5.86, 5.77], [9.78, 0.97, 4.79], [0.41, 7.19, 5.2], [3.77, 1.48, 4.09], [5.97, 2.76, 7.49], [10.17, 3.25, 5.71], [2.38, 6.12, 0.86], [9.57, 4.86, 3.75], [1.64, 5.72, 3.62], [7.88, 2.8, 4.71], [0.36, 0.11, 2.08], [3.24, 9.97, 6.16], [5.61, 9.07, 6.49], [4.71, 0.82, 7.98], [9.4, 10.28, 7.72], [9.3, 2.25, 0.68], [10.29, 2.52, 8.34], [2.38, 3.87, 5.09], [3.85, 4.0, 0.52], [7.75, 8.63, 8.56], [10.01, 7.63, 7.43], [5.75, 1.06, 5.79], [6.94, 0.77, 8.9], [1.36, 8.06, 2.81], [2.34, 6.02, 6.29], [6.27, 1.21, 3.51], [4.49, 4.82, 6.68], [2.94, 7.92, 4.87], [0.55, 0.5, 9.88], [5.85, 6.83, 5.56], [0.1, 2.57, 3.13], [1.93, 10.13, 3.86], [3.25, 3.97, 2.9], [0.12, 6.08, 1.48], [6.61, 1.0, 1.1], [1.34, 3.94, 1.51], [3.64, 7.73, 7.51], [3.53, 5.76, 8.81], [5.26, 3.41, 4.57], [10.23, 4.47, 9.94], [7.58, 5.52, 9.52], [4.17, 5.71, 4.38], [9.13, 8.05, 1.79], [8.73, 9.94, 0.26], [7.53, 3.29, 2.4], [9.69, 5.07, 7.74], [6.29, 3.11, 0.11], [2.71, 1.7, 1.9]], "Si": [[3.82, 2.41, 6.38], [5.54, 4.83, 2.29], [8.52, 1.03, 2.69], [1.69, 1.62, 5.31], [5.56, 4.66, 8.86], [2.84, 9.64, 1.7]]}}, "density": {"method": "The volume that VASP's r²SCAN gave after the learned potential's quench.", "known_error": "Against 31 measured amorphous metals it was 3% high on average, and its root-mean-square error in a change was 9%.", "g_per_cm3": 7.07}}